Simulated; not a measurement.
{"formula": "HfTiInC", "space_group": "P-3m1", "property": "plasma frequency and Fermi velocity", "method": {"name": "r²SCAN", "program": "The DFT code and BoltzTraP2 26.3.1", "known_error": "In our tests on 28 metals, its plasma frequencies missed the measured ones by 13% in the median and were mostly too high, most of all in the magnets Fe and FeSn, at 1.7 and 2.6 times the measured."}, "notes": ["BoltzTraP2 interpolated the bands from 198 irreducible k-points. The sums over the Fermi surface are at 300 K, without spin–orbit coupling. The plasma frequency is Drude's, unscreened. All electrons are taken to have one mean free path λ, which isn't calculated. Correlations that make electrons heavier are left out."], "structure": {"cell": {"a": 3.231, "c": 14.463}, "sites": [["Hf", "2d", "1/3", "2/3", 0.0858], ["Ti", "2d", "1/3", "2/3", 0.4251], ["In", "2d", "1/3", "2/3", 0.7398], ["C", "1a", 0, 0, 0], ["C", "1b", 0, 0, 0.5]], "relaxed_in": "r²SCAN", "starting_structure": "a calculated one from the Open Quantum Materials Database"}, "values": {"plasma_frequency_eV": 3.82, "rms_fermi_velocity_1e5_m_per_s": 5.87, "resistivity_times_mean_free_path_1e-16_ohm_m2": 20.6, "lowest_plasma_frequency_eV": 1.73, "highest_plasma_frequency_eV": 4.51, "resistivity_times_mean_free_path_along_best_axis_1e-16_ohm_m2": 15.0, "resistivity_times_mean_free_path_along_worst_axis_1e-16_ohm_m2": 83.9}, "ground_state": {"method": "r²SCAN", "program": "dft", "energy_above_hull_meV_per_atom": 24, "magnetic_order": "none"}, "notes_on_the_results": {"notes": ["The plasma frequency is 4.51 eV in the ab plane and 1.73 along c, with a root mean square of 3.82. On their own k-mesh, these sums have 0.26 states per eV and atom at the Fermi level.", "The resistivity times λ is 15.0 × 10⁻¹⁶ Ω m² in the ab plane and 83.9 along c, with a harmonic mean of 20.6."]}, "run_times": {"this_property": ["r²SCAN single point with band energies (8 atoms, 432 k-points, bands at 88 k-points): 10 s on 4 vCPUs (AMD EPYC).", "r²SCAN single point with band energies, 2 runs (8 atoms, 432 k-points): 9 s (bands at 198 k-points) and 12 s (bands at 320 k-points) on 16 vCPUs (AMD EPYC).", "BoltzTraP2, band interpolation and Boltzmann transport, 2 runs (8 atoms, 5 bands): 6 s (88 irreducible k-points) and 6 s (198 irreducible k-points) on 4 vCPUs (AMD EPYC).", "Together these used 7.1 vCPU-minutes."]}}